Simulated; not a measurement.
{"formula": "NaLiRuCl6", "space_group": "P-31c", "property": "magnetic ordering temperature, exchange couplings and magnons", "method": {"name": "r²SCAN fit to collinear orders' energies, with a classical Monte Carlo", "program": "The DFT code and UppASD 6.0.2", "known_error": "On insulators in our tests, it came within a quarter of the measured ordering temperature for 8 of 17, and was mostly too high."}, "notes": ["These values belong to the calculated collinear order, which may well not be the real one, and another order would have others.", "The couplings are from the energies of collinear orders, with the relaxed crystal held. 9 runs were made, in cells of up to 36 atoms. The k-meshes have 24 to 75 points. The order's distortion, which is averaged out of the structure, is left out of these runs too. It lowers the calculated order, so the model can understate that order's stability and its ordering temperature.", "The Curie–Weiss temperature is much rougher than an ordering temperature, and can have the wrong sign where couplings compete.", "With the same couplings, quantum spins S would have mean-field and Curie–Weiss temperatures (S + 1)/S times as large as these classical ones.", "The remaining notes are on the crystal's structure and ground state.", "r²SCAN can choose the wrong magnetic order, or give one to a crystal that really has none."], "caution": "Some of these results are doubtful; see the notes after them.", "values": {"neel_temperature_K": null}, "structure": {"cell": {"a": 6.315, "c": 11.975}, "sites": [["Na", "2b", 0, 0, 0], ["Li", "2c", "1/3", "2/3", 0.25], ["Ru", "2d", "2/3", "1/3", 0.25], ["Cl", "12i", 0.0233, 0.3717, 0.6373]], "relaxed_in": "r²SCAN", "starting_structure": "a calculated one from the Alexandria database"}, "ground_state": {"method": "r²SCAN", "program": "dft", "energy_above_hull_meV_per_atom": 15, "magnetic_order": "antiferromagnetic"}, "notes_on_the_results": {"notes": ["Those differ slightly, which adds to the error of any difference between the runs, and can by itself fail a check.", "The fit is too poor for any of the figures below to be given as a value. Such a misfit comes from couplings of more than two spins, from orbitals that are filled differently in different orders, or from longer couplings than could be fitted.", "They are fitted to E = −Σ J e·e over pairs of unit vectors, so a positive J favours parallel spins. There are 2 couplings, out to 7.0 Å, which take in those of longer bonds. Of the couplings, 1 is too small to tell from none, and taken as none. The fit misses the energies by 2.0 meV per spin, where those energies span 6.8 meV per spin. The spins are Ru 2.0 μB, by the orders' net moments.", "The chief couplings in meV, each with the first atom's number of such neighbours and how their spins lie: Ru–Ru −0.76 (6 at 7.01 Å, half opposed).", "All of one atom's couplings add up to: Ru 0.00 meV. In such a sum each counts as positive where it favours this order. In the model, parallel spins lie 2.3 meV per spin above this order, with the structure held.", "Cooled in UppASD, the model ends in another collinear order, 2.3 meV per spin below this order. In that state the Ru–Ru pairs at 7.01 Å that are parallel in this order have a mean cosine of −1.00. The gain is under twice what the fit misses its own energies by, so it doesn't show which state is really lower.", "In a classical Monte Carlo (UppASD) the cooled state orders at 13 K, against 18 K in mean field. That state isn't the collinear order that was calculated. The Curie–Weiss temperature is −18 K for these classical spins.", "The remaining notes are on the crystal's structure and ground state.", "A distortion to a lower symmetry strains the crystal by up to 0.3% and shifts atoms by up to 0.02 Å, which is averaged out in the structure that is given.", "Without a U, the gap in r²SCAN of a compound with moments on an open d shell can be several times too narrow.", "The ground state leaves out spin–orbit coupling, which is strong on Ru, and can change or remove the moments, and with them the order and any gap."]}, "run_times": {"this_property": ["r²SCAN single point, 5 runs (36 atoms, 24 k-points, spin-polarised): 22 to 59 s each on 16 vCPUs (Intel Xeon), summing to 2.8 min.", "r²SCAN single point, 2 runs (18 atoms, 75 k-points, spin-polarised): 48 to 70 s each on 4 vCPUs (Intel Xeon).", "r²SCAN single point, 2 runs (36 atoms, 48 k-points, spin-polarised): 40 to 61 s each on 16 vCPUs (Intel Xeon).", "UppASD, classical Heisenberg Monte Carlo temperature scan with the model's ground state (4 spins and 12 couplings per cell, supercells of some thousands of spins): 22 s on 16 vCPUs (AMD EPYC).", "Together these used 85 vCPU-minutes."]}}